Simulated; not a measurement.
{"formula": "(NO)(IF5)(NO3)", "space_group": "P-1", "property": "orbital make-up of the electronic states", "method": {"name": "r²SCAN+rVV10, with Löwdin's projections of the states", "program": "our DFT code", "known_error": "In our tests on 61 crystals, our DFT code and VASP agreed within 0.05 eV on a centre and 1 point on a share nine times in ten, but another choice of orbitals often changes a share by 10 to 60% of itself, and typically moves a centre by 0.1 eV, or by 0.3 for an early metal's d and 0.7 for a metal's p."}, "notes": ["Our DFT code projects the states on free atoms' orbitals, made orthogonal by Löwdin's method, and our own script averages over energy, so counts and shares are approximate.", "A shell's centre is the mean energy of the middle 80% of its filled states, over all its element's atoms, and its marks are the means around their 10% and 90% points. Its count includes its share of the bonds, so a formally empty shell has one too.", "What a shell has below the lowest energy that is counted, as in the 2s bands of N, O and F, is left out, so its count can be short.", "Energies are from the valence-band top, and states are counted down to −12 eV. A shell may have gaps between its marks, so its centre is a mean and needn't be a level. Weight in a distant band can pull a mark far out, and the centre too.", "The shares of the highest filled and the lowest empty state are means over any states that are degenerate with them. Those within 0.3 eV can differ, since a flatter band nearby can outweigh that state.", "The rest of the states lies in shells that aren't named, such as most elements' outer s, or in no orbital, as between the atoms.", "These states are calculated without spin–orbit coupling, which would split I 5p."], "caution": "The crystal's structure or ground state is in some doubt; see the notes after the results.", "structure": {"cell": {"a": 4.683, "b": 7.639, "c": 9.521, "alpha": 110.79, "beta": 97.34, "gamma": 89.83}, "sites": [["N", "2i", 0.0857, 0.3718, 0.3195], ["N", "2i", 0.3919, 0.7167, 0.5196], ["I", "2i", 0.4617, 0.821, 0.2081], ["O", "2i", 0.0366, 0.3312, 0.1973], ["O", "2i", 0.1971, 0.6745, 0.4066], ["O", "2i", 0.3826, 0.6434, 0.6175], ["O", "2i", 0.4099, 0.1693, 0.4683], ["F", "2i", 0.1573, 0.6505, 0.088], ["F", "2i", 0.1712, 0.0386, 0.7276], ["F", "2i", 0.3085, 1.0028, 0.1264], ["F", "2i", 0.343, 0.3924, 0.7776], ["F", "2i", 0.3944, 0.2573, 0.9745]], "relaxed_in": "r²SCAN+rVV10", "starting_structure": "a calculated one from the Materials Project"}, "values": {"filled_shells": {"N 2p": {"electrons_per_atom": 2.1, "centre_eV": -7.9, "lower_mark_eV": -9.3, "upper_mark_eV": -5.8}, "I 5p": {"electrons_per_atom": 1.8, "centre_eV": -6.54, "lower_mark_eV": -7.4, "upper_mark_eV": -2.4}, "O 2p": {"electrons_per_atom": 4.1, "centre_eV": -3.94, "lower_mark_eV": -9.0, "upper_mark_eV": -0.5}, "F 2p": {"electrons_per_atom": 5.4, "centre_eV": -3.74, "lower_mark_eV": -6.5, "upper_mark_eV": -2.4}}, "shares_within_0.3_eV_of_the_valence_band_top_percent": {"O 2p": 95, "N 2p": 3, "F 2p": 1, "the rest": 1}, "shares_within_0.3_eV_of_the_conduction_band_bottom_percent": {"N 2p": 57, "O 2p": 41, "the rest": 2}, "shares_of_the_highest_filled_state_percent": {"O 2p": 97, "N 2p": 1, "F 2p": 1}, "shares_of_the_lowest_empty_state_percent": {"N 2p": 59, "O 2p": 38, "I 5p": 1, "the rest": 2}}, "ground_state": {"method": "r²SCAN+rVV10", "program": "our DFT code", "energy_above_hull_meV_per_atom": 27, "magnetic_order": "none"}, "notes_on_the_results": {"notes": ["The remaining notes are on the crystal's structure and ground state.", "In our tests on crystals of molecules, so narrow a gap in r²SCAN+rVV10 was typically 25 to 40% narrower than HSE06's, which may itself be too narrow."]}, "run_times": {"this_property": ["Our DFT code, r²SCAN+rVV10 single point with density of states (24 atoms, 72 k-points, 672-point k-mesh for the density of states): 76 s on 16 vCPUs (AMD EPYC)."]}}